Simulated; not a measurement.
{"formula": "AgInF4", "space_group": "Cmmm", "property": "orbital make-up of the electronic states", "method": {"name": "r²SCAN, with Löwdin's projections of the states", "program": "our DFT code", "known_error": "In our tests on 61 crystals, our DFT code and VASP agreed within 0.05 eV on a centre and 1 point on a share nine times in ten, but another choice of orbitals often changes a share by 10 to 60% of itself, and typically moves a centre by 0.1 eV, or by 0.3 for an early metal's d and 0.7 for a metal's p."}, "notes": ["Our DFT code projects the states on free atoms' orbitals, made orthogonal by Löwdin's method, and our own script averages over energy, so counts and shares are approximate.", "A shell's centre is the mean energy of the middle 80% of its filled states, over all its element's atoms, and its marks are the means around their 10% and 90% points. Its count includes its share of the bonds, so a formally empty shell has one too.", "What a shell has below the lowest energy that is counted, as in the 2s bands of N, O and F, is left out, so its count can be short.", "Energies are from the valence-band top, and states are counted down to −12 eV, or −17 for In 5s. A shell may have gaps between its marks, so its centre is a mean and needn't be a level. Weight in a distant band can pull a mark far out, and the centre too.", "The shares of the highest filled and the lowest empty state are means over any states that are degenerate with them. Those within 0.3 eV can differ, since a flatter band nearby can outweigh that state.", "These states are calculated without spin–orbit coupling, which would split In 5p.", "The remaining notes are on the crystal's structure and ground state.", "r²SCAN puts Cu's and Ag's filled d levels too high, so such a compound's gap is typically 1 to 2 eV too narrow, and can close."], "caution": "Some of these results are doubtful; see the notes after them.", "structure": {"cell": {"a": 7.474, "b": 7.681, "c": 3.363}, "sites": [["Ag", "2a", 0, 0, 0], ["In", "2c", 0.5, 0, 0.5], ["F", "4h", 0.2296, 0, 0.5], ["F", "4i", 0, 0.3277, 0]], "relaxed_in": "r²SCAN", "starting_structure": "a calculated one from the Alexandria database"}, "values": {"filled_shells": {"Ag 4d": {"electrons_per_atom": 9.9, "centre_eV": -0.74, "lower_mark_eV": -2.3, "upper_mark_eV": -0.1}, "In 5s": {"electrons_per_atom": 0.4, "centre_eV": -6.85, "lower_mark_eV": -7.2, "upper_mark_eV": -4.8}, "In 5p": {"electrons_per_atom": 0.5, "centre_eV": -5.23, "lower_mark_eV": -5.9, "upper_mark_eV": -3.5}, "F 2p": {"electrons_per_atom": 5.6, "centre_eV": -4.25, "lower_mark_eV": -6.0, "upper_mark_eV": -3.2}}, "shares_within_0.3_eV_of_the_valence_band_top_percent": {"Ag 4d": 83, "F 2p": 15, "the rest": 1}, "shares_within_0.3_eV_of_the_conduction_band_bottom_percent": {"In 5s": 35, "F 2p": 5, "In 5p": 1, "Ag 4d": 1, "the rest": 57}, "shares_of_the_highest_filled_state_percent": {"Ag 4d": 80, "F 2p": 19}, "shares_of_the_lowest_empty_state_percent": {"In 5s": 35, "F 2p": 3, "Ag 4d": 1, "the rest": 60}}, "ground_state": {"method": "r²SCAN", "program": "our DFT code", "energy_above_hull_meV_per_atom": 60, "magnetic_order": "none"}, "notes_on_the_results": {"notes": ["The rest of the states lies in shells that aren't named, such as most elements' outer s, or in no orbital, as between the atoms. At the conduction-band bottom it is so large that the named shells are a poor description. Most metals' empty p shells aren't projected on, so their neighbours' counts and shares take in part of that weight.", "The remaining notes are on the crystal's structure and ground state.", "Another structure of this formula, one from OQMD in space group P2_1/c, lies 41 meV per atom below the crystal."]}, "run_times": {"this_property": ["Our DFT code, r²SCAN single point with density of states (6 atoms, 200 k-points, 2,057-point k-mesh for the density of states): 7 s on 16 vCPUs (AMD EPYC)."]}}